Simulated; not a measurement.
{"formula": "NpTeO6", "space_group": "R-3", "property": "effective masses", "method": {"name": "r²SCAN without spin–orbit coupling or phonons, as the bare bands' conductivity masses, averaged over each edge's carriers at 300 K", "program": "The DFT code and BoltzTraP2 26.3.1"}, "notes": ["A carrier's mass is the harmonic mean over directions.", "The distance to the next band is the least at one k-point, among the states within 0.1 eV of the edge.", "The moments are held in their order, which a real crystal may have lost at 300 K. Another order, even of nearly the same energy, can halve or double a heavy mass.", "Values are capped at 50 mₑ. A heavier mass is only rough, and the interpolation's noise can make it far too light.", "In reality an actinide's 5f bands are much changed by spin–orbit coupling and by correlation, which are left out, so the figures for any edge that is made of them are only a rough guide.", "The remaining notes are on the crystal's structure and ground state.", "A partly filled 5f shell has several states in r²SCAN, and a calculation can end in one that is up to 0.1 eV per atom above the lowest, with another gap and another ranking of the magnetic orders.", "The ground state's moments on neptunium are the spins alone, without the orbital moments that spin–orbit coupling brings. The real moments on neptunium, and their order, may be quite different, or they may vanish.", "r²SCAN puts the filled 5f levels of neptunium too high and the empty ones too low, so the real gap may be much wider than r²SCAN's, as it was by 1.5 to 2 eV in our tests of three dioxides.", "With spin–orbit coupling a gap in r²SCAN is usually too narrow, so it needn't be nearer the real one than the gap without.", "r²SCAN can choose the wrong magnetic order, or give one to a crystal that really has none."], "caution": "Some of these results are doubtful; see the notes after them.", "structure": {"cell": {"a": 5.31, "c": 13.77}, "sites": [["Np", "3a", 0, 0, 0], ["Te", "3b", 0, 0, 0.5], ["O", "18f", 0.0127, 0.4071, 0.247]], "relaxed_in": "r²SCAN", "starting_structure": "a guess, made by putting other elements into another crystal's structure, and relaxing or resizing it with learned potentials"}, "values": {"electron_mass_mₑ": 1.6, "electron_masses_by_direction_mₑ": {"in the ab plane": 2.1, "along c": 1.1}, "electron_density_of_states_mass_mₑ": 1.7, "effective_density_of_conduction_states_at_300_K_per_cm3": 5.5e+19, "distance_to_the_next_conduction_band_of_its_spin_eV": 0.55, "hole_mass_mₑ": "over 50", "hole_masses_by_direction_mₑ": {"in the ab plane": "over 50", "along c": "over 50"}, "hole_density_of_states_mass_mₑ": 33, "effective_density_of_valence_states_at_300_K_per_cm3": 4.7e+21, "distance_to_the_next_valence_band_of_its_spin_eV": 0.16}, "ground_state": {"method": "r²SCAN", "program": "dft", "energy_above_hull_meV_per_atom": 9, "magnetic_order": "antiferromagnetic"}, "notes_on_the_results": {"notes": ["Holes: 280 mₑ in the ab plane and over 28000 along c, with a harmonic mean of 420. Their density-of-states mass, with all bands and valleys, is 32.7 mₑ. At the edge's own wavevector, the next band of its spin lies 0.43 eV lower. Among the states within 0.1 eV of the edge, that vertical distance falls to about 0.16 eV.", "HSE06 puts a band edge in another valley, so the masses may differ from these.", "The gap of these bands, 1.48 eV, is well under HSE06's, 2.72, so their edges may be other states than the real ones, or have other shapes.", "The magnetic cell is twice as large as the crystal's primitive cell. That folds the bands, so the next band can be the same one, brought from another wavevector."], "on_the_method": {"known_error": "We have no test on magnets or on bands as narrow as its holes', whose masses depend strongly on the functional, and whose real carriers often hop as small polarons."}}, "run_times": {"this_property": ["r²SCAN single point with band energies, 6 runs (16 atoms, 196 k-points, spin-polarised): from 16 s (bands at 46 k-points) to 65 s (bands at 320 k-points) on 16 vCPUs, summing to 3.6 min.", "BoltzTraP2, band interpolation and Boltzmann transport (16 atoms, 14 bands, 385 irreducible k-points): 6 s on 4 vCPUs (AMD EPYC).", "Together these used 57 vCPU-minutes."]}}